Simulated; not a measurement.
{"formula": "EuMgNi2Ge2", "space_group": "P-3m1", "property": "band gap", "method": {"name": "HSE06, without phonons or spin–orbit coupling", "program": "dft", "known_error": "In our tests HSE06 closed several narrow gaps, of up to 0.3 eV, and an optical one of 0.75 eV. A zero can also be false where the real crystal has a lower symmetry."}, "notes": ["The remaining notes are on the crystal's structure and ground state.", "r²SCAN puts Eu's filled 4f levels too high, which narrows the gap of a compound of divalent Eu or closes it, and its volume can be 5% too small. It also binds trivalent Eu too weakly, by about 0.6 eV for each Eu atom beyond its usual error, in our test against measurement.", "r²SCAN can choose the wrong magnetic order in a metal."], "values": {"band_gap_eV": 0.0}, "structure": {"cell": {"a": 4.148, "c": 7.008}, "sites": [["Eu", "1a", 0, 0, 0], ["Mg", "1b", 0, 0, 0.5], ["Ni", "2d", "1/3", "2/3", 0.362], ["Ge", "2d", "1/3", "2/3", 0.7122]], "relaxed_in": "r²SCAN", "starting_structure": "a guess, made by putting other elements into another crystal's structure, and relaxing or resizing it with learned potentials"}, "ground_state": {"method": "r²SCAN", "program": "dft", "energy_above_hull_meV_per_atom": 5, "band_gap_eV": 0.0, "magnetic_order": "antiferromagnetic"}, "run_times": {"this_property": ["HSE06 single point with band energies, 2 runs (12 atoms, 80 k-points, bands at 11 k-points, spin-polarised): 2.0 to 2.7 min each on 16 vCPUs (Intel Xeon).", "PBEsol+U single point, 2 runs (12 atoms, 12 k-points, spin-polarised): 6 to 10 s each on 4 vCPUs (Intel Xeon).", "PBEsol+U search for the lowest filling of the orbitals (12 atoms, 12 k-points, spin-polarised, light settings): 23 s on 4 vCPUs (Intel Xeon).", "Together these used 78 vCPU-minutes."]}}